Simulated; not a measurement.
{"material": "Pt(001) on BeO(11−20) (wurtzite structure)", "family": "metal films on oxides and halides", "design": {"metal": "Pt(001)", "substrate": "BeO(11-20)"}, "interface": "Pt(001) on BeO(11−20) (wurtzite structure)", "metal_structure": "fcc", "model": "A clean film on a clean face, at 0 K. It is strained to a common cell with at least six of its atoms to a layer, and never to a smaller one or a multiple of that, even where the two lattices match, so it usually meets the face at many different sites. The work of adhesion is the work to part them, or twice the metal's surface energy if that is less. The contact angle follows from it by the Young–Dupré equation.", "method": "r²SCAN+rVV10 with PAW at 450 eV, in the DFT code. The learned potential PET-MAD searched for the face's reconstruction and the film's placing, and DFT relaxed the lowest that it found, with the ceramic's lower half held and the film's outer layers rigid. There is no dipole correction. Each material's crystal and surface energy, and an insulator's band edges, were calculated once beforehand, and aren't among this design's timed runs.", "check_against_measurements": {"summary": "The work of adhesion was compared with published wetting, mostly read at second hand (Harding 1970, Ogino 1973, Li 1992, Gladkikh 2015, and others). Nearly all is of liquid drops, whose works were divided by 0.78, the median ratio of the liquids' measured tensions to the calculated surface energies. On 46 pairs, changes were 0.73 J/m² off, against 0.84 for predicting none, but changes of substrate alone were no better than predicting none, and Fe, Co and Ni on silica came out about 1 J/m² too low. So the least change is supported only for a change of metal. A single contact angle, fitted to all pairs, does better, at 0.60. Pairs that reacted in the laboratory were left out, though some are allowed here, such as Ti on MgO. The angle was not scored, and the height and the barrier are unchecked. Three pairs that were found later, on Y₂O₃ and BaTiO₃, were missed by 0.4 to 0.6 J/m², and leave those figures nearly as they are. Only 16 of the listed crystals were compared, so the rest are unchecked, as are films of Sb, Bi and compounds.", "properties": {"work of adhesion": {"bar": "missed, with an error in a change of 0.73 J/m² where at most 0.45 was allowed, and 73% of signs right where 80% were needed", "least_change_taken_as_resolved": "0.8 J/m²"}}, "failed": {"a work of adhesion's change between two substrates": "an error in a change of 0.68 J/m², against a bar of 0.45 and 0.60 for predicting no change"}}, "work_of_adhesion_J_per_m2": 0.81, "work_to_part_J_per_m2": 0.81, "work_to_part_before_sides_relax_J_per_m2": 1.21, "work_to_part_by_PET_MAD_J_per_m2": 0.32, "given_back_as_sides_relax_J_per_m2": {"film": 0.11, "ceramic": 0.29}, "contact_angle_degrees": 132, "metal_surface_energy_J_per_m2": 2.5, "ceramic_surface_energy_mean_of_both_faces_J_per_m2": 1.84, "first_layer_above_highest_ceramic_atom_angstrom": 2.16, "first_layer_to_nearest_ceramic_atom": {"Pt–Be": {"least_angstrom": 2.42, "mean_angstrom": 2.63, "film_atoms": 13, "film_atoms_near_the_least": 10, "near_means_within_angstrom": 0.35}, "Pt–O": {"least_angstrom": 2.21, "mean_angstrom": 2.6, "film_atoms": 13, "film_atoms_near_the_least": 7, "near_means_within_angstrom": 0.35}}, "in_the_top_angstrom_of_a_cell_of_the_bare_face": "2 O and 2 Be", "area_angstrom2": 101.5, "film_principal_strains": [0.0396, -0.0254], "angle_as_laid_between_film_shortest_in_plane_bond_and_face_shortest_repeat_degrees": 31.4, "k_mesh": [3, 3, 1], "electron_barrier_with_HSE06_edges_eV": 5.84, "ceramic_HSE06_gap_on_its_mesh_eV": 9.63, "barrier_range_over_the_middle_atoms_eV": 0.38, "barrier_definition": "The bulk's HSE06 conduction edge, lined up on the electrostatic potential at the slab's middle atoms, less the slab's r²SCAN+rVV10 Fermi level. The range is the span of those atoms' line-ups. That span is between single sites of a thin, relaxed slab, and isn't the mean's error. In 173 test designs the innermost atoms alone moved the mean by at most about 0.25 eV.", "bulk_HSE06_and_r2SCAN_edges_seconds_on_16_CPUs": 11, "structure_relaxed_by_PET_MAD": {"cell_angstrom": [[-4.653, -8.725, 0.0], [9.307, -4.362, 0.0], [0.0, 0.0, 27.122]], "elements": ["Be", "Be", "Be", "Be", "Be", "O", "O", "O", "O", "O", "Be", "Be", "Be", "Be", "Be", "O", "O", "O", "O", "O", "Be", "Be", "Be", "Be", "Be", "Be", "Be", "Be", "Be", "Be", "O", "O", "O", "O", "O", "O", "O", "O", "O", "O", "Be", "Be", "Be", "Be", "Be", "O", "O", "O", "O", "O", "Be", "Be", "Be", "Be", "Be", "O", "O", "O", "O", "O", "Be", "Be", "Be", "Be", "Be", "Be", "Be", "Be", "Be", "Be", "O", "O", "O", "O", "O", "O", "O", "O", "O", "O", "Be", "Be", "Be", "Be", "Be", "Be", "Be", "Be", "Be", "Be", "O", "O", "O", "O", "O", "O", "O", "O", "O", "O", "Be", "Be", "Be", "Be", "Be", "O", "O", "O", "O", "O", "Be", "Be", "Be", "Be", "Be", "O", "O", "O", "O", "O", "Be", "Be", "Be", "Be", "Be", "Be", "Be", "Be", "Be", "Be", "O", "O", "O", "O", "O", "O", "O", "O", "O", "O", "Pt", "Pt", "Pt", "Pt", "Pt", "Pt", "Pt", "Pt", "Pt", "Pt", "Pt", "Pt", "Pt", "Pt", "Pt", "Pt", "Pt", "Pt", "Pt", "Pt", "Pt", "Pt", "Pt", "Pt", "Pt", "Pt", "Pt", "Pt", "Pt", "Pt", "Pt", "Pt", "Pt", "Pt", "Pt", "Pt", "Pt", "Pt", "Pt", "Pt", "Pt", "Pt", "Pt", "Pt", "Pt", "Pt", "Pt", "Pt", "Pt", "Pt", "Pt", "Pt"], "positions_angstrom": [[2.936, -6.655, 5.68], [-1.718, -6.655, 5.68], [2.936, -2.292, 5.68], [7.589, -6.655, 5.68], [2.936, -11.017, 5.68], [3.082, -8.158, 5.5], [-1.571, -8.158, 5.5], [3.082, -3.795, 5.5], [-1.571, -3.795, 5.5], [7.736, -3.795, 5.5], [1.72, -4.474, 5.682], [6.373, -8.836, 5.682], [-2.934, -8.836, 5.682], [6.373, -4.474, 5.682], [1.72, -8.836, 5.682], [1.572, -5.976, 5.502], [-3.082, -5.976, 5.502], [1.572, -1.614, 5.502], [6.225, -5.976, 5.502], [1.572, -10.339, 5.502], [3.894, -4.362, 6.768], [-0.76, -4.362, 6.768], [-0.76, -8.725, 6.768], [8.547, -4.362, 6.768], [3.894, -8.725, 6.768], [0.76, -6.544, 6.768], [5.414, -10.906, 6.768], [0.76, -2.181, 6.768], [5.414, -6.544, 6.768], [0.76, -10.906, 6.768], [3.874, -6.011, 6.8], [-0.779, -6.011, 6.8], [-0.779, -10.373, 6.8], [-0.779, -1.648, 6.8], [3.874, -10.373, 6.8], [0.78, -8.192, 6.801], [-3.874, -8.192, 6.801], [0.78, -3.83, 6.801], [5.433, -8.192, 6.801], [5.433, -3.83, 6.801], [3.099, -6.552, 8.177], [-1.554, -6.552, 8.177], [3.099, -2.189, 8.177], [7.752, -6.552, 8.177], [3.099, -10.914, 8.177], [3.109, -8.197, 8.163], [-1.545, -8.197, 8.163], [3.109, -3.835, 8.163], [-1.545, -3.835, 8.163], [7.762, -3.835, 8.163], [1.555, -4.371, 8.178], [6.209, -8.733, 8.178], [-3.098, -8.733, 8.178], [6.209, -4.371, 8.178], [1.555, -8.733, 8.178], [1.545, -6.016, 8.164], [-3.108, -6.016, 8.164], [1.545, -1.654, 8.164], [6.199, -6.016, 8.164], [1.545, -10.379, 8.164], [3.878, -4.368, 9.509], [-0.776, -4.368, 9.509], [-0.776, -8.73, 9.509], [8.531, -4.368, 9.509], [3.878, -8.73, 9.509], [0.776, -6.549, 9.509], [5.429, -10.911, 9.509], [0.776, -2.186, 9.509], [5.429, -6.549, 9.509], [0.776, -10.911, 9.509], [3.878, -6.015, 9.509], [-0.776, -6.015, 9.509], [-0.776, -10.378, 9.509], [-0.776, -1.653, 9.509], [3.878, -10.378, 9.509], [0.776, -8.196, 9.509], [-3.878, -8.196, 9.509], [0.776, -3.834, 9.509], [5.429, -8.196, 9.509], [5.429, -3.834, 9.509], [1.551, -4.366, 10.838], [6.205, -8.737, 10.834], [-3.097, -8.729, 10.839], [6.214, -4.373, 10.836], [1.552, -8.732, 10.848], [3.093, -6.554, 10.833], [-1.555, -6.549, 10.835], [3.102, -2.182, 10.837], [7.752, -6.558, 10.842], [3.103, -10.916, 10.846], [1.548, -6.012, 10.863], [-3.106, -6.013, 10.844], [1.55, -1.649, 10.864], [6.199, -6.014, 10.87], [1.554, -10.379, 10.871], [3.102, -8.196, 10.868], [-1.546, -8.193, 10.845], [3.107, -3.828, 10.867], [-1.552, -3.832, 10.854], [7.758, -3.836, 10.863], [0.749, -6.543, 12.22], [5.427, -10.916, 12.206], [0.758, -2.172, 12.226], [5.402, -6.56, 12.212], [0.781, -10.919, 12.217], [0.774, -8.192, 12.231], [-3.888, -8.194, 12.206], [0.772, -3.803, 12.217], [5.403, -8.185, 12.217], [5.431, -3.827, 12.222], [3.903, -4.365, 12.202], [-0.771, -4.362, 12.222], [-0.767, -8.714, 12.211], [8.554, -4.385, 12.209], [3.882, -8.74, 12.226], [3.878, -5.997, 12.216], [-0.765, -5.996, 12.208], [-0.745, -10.364, 12.213], [-0.783, -1.65, 12.23], [3.882, -10.375, 12.228], [1.636, -4.383, 13.408], [6.303, -8.822, 13.376], [-2.989, -8.754, 13.421], [6.29, -4.418, 13.427], [1.601, -8.798, 13.47], [2.988, -6.586, 13.39], [-1.663, -6.613, 13.394], [3.026, -2.201, 13.397], [7.654, -6.613, 13.451], [3.083, -10.988, 13.472], [1.575, -5.93, 13.49], [-3.082, -5.988, 13.453], [1.599, -1.592, 13.505], [6.187, -5.98, 13.525], [1.617, -10.376, 13.531], [3.025, -8.138, 13.502], [-1.566, -8.148, 13.461], [3.095, -3.767, 13.5], [-1.599, -3.787, 13.481], [7.746, -3.842, 13.506], [-2.189, -10.237, 15.766], [1.286, -5.157, 15.708], [3.877, -3.962, 15.527], [0.271, -8.808, 15.805], [2.817, -7.596, 15.736], [5.261, -6.321, 15.556], [7.867, -4.828, 15.661], [1.524, -11.229, 15.612], [4.144, -10.016, 15.813], [6.668, -8.612, 15.867], [-0.107, -2.825, 15.785], [5.63, -12.26, 15.848], [-1.152, -6.53, 15.909], [0.406, -1.015, 17.72], [-0.611, -4.657, 17.732], [1.875, -3.418, 17.67], [-1.732, -8.407, 17.744], [0.863, -7.039, 17.727], [3.35, -5.715, 17.634], [5.709, -4.282, 17.541], [-0.358, -10.749, 17.677], [2.196, -9.419, 17.705], [4.76, -7.995, 17.685], [7.219, -6.58, 17.647], [3.562, -11.761, 17.726], [6.13, -10.39, 17.759], [-2.268, -10.218, 19.659], [1.311, -5.184, 19.659], [3.817, -3.842, 19.659], [0.237, -8.876, 19.659], [2.743, -7.534, 19.659], [5.249, -6.191, 19.659], [7.754, -4.849, 19.659], [1.669, -11.225, 19.659], [4.175, -9.882, 19.659], [6.68, -8.54, 19.659], [-0.121, -2.836, 19.659], [5.607, -12.232, 19.659], [-1.195, -6.527, 19.659], [0.416, -0.99, 21.622], [-0.658, -4.681, 21.622], [1.848, -3.339, 21.622], [-1.732, -8.372, 21.622], [0.774, -7.03, 21.622], [3.28, -5.688, 21.622], [5.786, -4.346, 21.622], [-0.3, -10.721, 21.622], [2.206, -9.379, 21.622], [4.712, -8.037, 21.622], [7.217, -6.694, 21.622], [3.638, -11.728, 21.622], [6.144, -10.386, 21.622]]}, "structure_relaxed_by_DFT": {"cell_angstrom": [[-4.653, -8.725, 0.0], [9.307, -4.362, 0.0], [0.0, 0.0, 27.122]], "elements": ["Be", "Be", "Be", "Be", "Be", "O", "O", "O", "O", "O", "Be", "Be", "Be", "Be", "Be", "O", "O", "O", "O", "O", "Be", "Be", "Be", "Be", "Be", "Be", "Be", "Be", "Be", "Be", "O", "O", "O", "O", "O", "O", "O", "O", "O", "O", "Be", "Be", "Be", "Be", "Be", "O", "O", "O", "O", "O", "Be", "Be", "Be", "Be", "Be", "O", "O", "O", "O", "O", "Be", "Be", "Be", "Be", "Be", "Be", "Be", "Be", "Be", "Be", "O", "O", "O", "O", "O", "O", "O", "O", "O", "O", "Be", "Be", "Be", "Be", "Be", "Be", "Be", "Be", "Be", "Be", "O", "O", "O", "O", "O", "O", "O", "O", "O", "O", "Be", "Be", "Be", "Be", "Be", "O", "O", "O", "O", "O", "Be", "Be", "Be", "Be", "Be", "O", "O", "O", "O", "O", "Be", "Be", "Be", "Be", "Be", "Be", "Be", "Be", "Be", "Be", "O", "O", "O", "O", "O", "O", "O", "O", "O", "O", "Pt", "Pt", "Pt", "Pt", "Pt", "Pt", "Pt", "Pt", "Pt", "Pt", "Pt", "Pt", "Pt", "Pt", "Pt", "Pt", "Pt", "Pt", "Pt", "Pt", "Pt", "Pt", "Pt", "Pt", "Pt", "Pt", "Pt", "Pt", "Pt", "Pt", "Pt", "Pt", "Pt", "Pt", "Pt", "Pt", "Pt", "Pt", "Pt", "Pt", "Pt", "Pt", "Pt", "Pt", "Pt", "Pt", "Pt", "Pt", "Pt", "Pt", "Pt", "Pt"], "positions_angstrom": [[2.936, -6.655, 5.68], [-1.718, -6.655, 5.68], [2.936, -2.292, 5.68], [7.589, -6.655, 5.68], [2.936, -11.017, 5.68], [3.082, -8.158, 5.5], [-1.571, -8.158, 5.5], [3.082, -3.795, 5.5], [-1.571, -3.795, 5.5], [7.736, -3.795, 5.5], [1.72, -4.474, 5.682], [6.373, -8.836, 5.682], [-2.934, -8.836, 5.682], [6.373, -4.474, 5.682], [1.72, -8.836, 5.682], [1.572, -5.976, 5.502], [-3.082, -5.976, 5.502], [1.572, -1.614, 5.502], [6.225, -5.976, 5.502], [1.572, -10.339, 5.502], [3.894, -4.362, 6.768], [-0.76, -4.362, 6.768], [-0.76, -8.725, 6.768], [8.547, -4.362, 6.768], [3.894, -8.725, 6.768], [0.76, -6.544, 6.768], [5.414, -10.906, 6.768], [0.76, -2.181, 6.768], [5.414, -6.544, 6.768], [0.76, -10.906, 6.768], [3.874, -6.011, 6.8], [-0.779, -6.011, 6.8], [-0.779, -10.373, 6.8], [-0.779, -1.648, 6.8], [3.874, -10.373, 6.8], [0.78, -8.192, 6.801], [-3.874, -8.192, 6.801], [0.78, -3.83, 6.801], [5.433, -8.192, 6.801], [5.433, -3.83, 6.801], [3.099, -6.552, 8.177], [-1.554, -6.552, 8.177], [3.099, -2.189, 8.177], [7.752, -6.552, 8.177], [3.099, -10.914, 8.177], [3.109, -8.197, 8.163], [-1.545, -8.197, 8.163], [3.109, -3.835, 8.163], [-1.545, -3.835, 8.163], [7.762, -3.835, 8.163], [1.555, -4.371, 8.178], [6.209, -8.733, 8.178], [-3.098, -8.733, 8.178], [6.209, -4.371, 8.178], [1.555, -8.733, 8.178], [1.545, -6.016, 8.164], [-3.108, -6.016, 8.164], [1.545, -1.654, 8.164], [6.199, -6.016, 8.164], [1.545, -10.379, 8.164], [3.878, -4.368, 9.509], [-0.776, -4.368, 9.509], [-0.776, -8.73, 9.509], [8.531, -4.368, 9.509], [3.878, -8.73, 9.509], [0.776, -6.549, 9.509], [5.429, -10.911, 9.509], [0.776, -2.186, 9.509], [5.429, -6.549, 9.509], [0.776, -10.911, 9.509], [3.878, -6.015, 9.509], [-0.776, -6.015, 9.509], [-0.776, -10.378, 9.509], [-0.776, -1.653, 9.509], [3.878, -10.378, 9.509], [0.776, -8.196, 9.509], [-3.878, -8.196, 9.509], [0.776, -3.834, 9.509], [5.429, -8.196, 9.509], [5.429, -3.834, 9.509], [1.548, -4.365, 10.846], [6.204, -8.736, 10.841], [-3.098, -8.727, 10.848], [6.214, -4.372, 10.841], [1.552, -8.726, 10.856], [3.094, -6.552, 10.84], [-1.551, -6.546, 10.846], [3.102, -2.179, 10.842], [7.754, -6.557, 10.855], [3.103, -10.912, 10.854], [1.549, -6.013, 10.861], [-3.106, -6.016, 10.831], [1.548, -1.652, 10.856], [6.2, -6.017, 10.864], [1.554, -10.378, 10.856], [3.103, -8.198, 10.856], [-1.547, -8.195, 10.833], [3.105, -3.831, 10.856], [-1.551, -3.834, 10.849], [7.757, -3.838, 10.858], [0.755, -6.543, 12.236], [5.425, -10.92, 12.202], [0.759, -2.17, 12.231], [5.407, -6.56, 12.217], [0.787, -10.916, 12.213], [0.772, -8.191, 12.224], [-3.896, -8.2, 12.204], [0.771, -3.803, 12.213], [5.398, -8.186, 12.207], [5.428, -3.831, 12.21], [3.898, -4.364, 12.198], [-0.772, -4.362, 12.231], [-0.766, -8.716, 12.205], [8.549, -4.386, 12.215], [3.876, -8.742, 12.228], [3.883, -5.997, 12.205], [-0.756, -5.996, 12.209], [-0.74, -10.37, 12.199], [-0.786, -1.651, 12.231], [3.883, -10.382, 12.222], [1.636, -4.364, 13.421], [6.291, -8.819, 13.382], [-3.006, -8.75, 13.451], [6.263, -4.418, 13.429], [1.58, -8.799, 13.495], [3.016, -6.58, 13.406], [-1.652, -6.617, 13.415], [3.041, -2.203, 13.398], [7.664, -6.598, 13.491], [3.098, -10.974, 13.504], [1.603, -5.913, 13.483], [-3.064, -5.981, 13.404], [1.617, -1.595, 13.474], [6.18, -5.976, 13.526], [1.626, -10.381, 13.488], [3.009, -8.13, 13.463], [-1.581, -8.153, 13.414], [3.1, -3.767, 13.478], [-1.614, -3.775, 13.462], [7.724, -3.85, 13.501], [-2.189, -10.209, 15.727], [1.198, -5.198, 15.653], [3.916, -3.888, 15.531], [0.256, -8.816, 15.734], [2.744, -7.654, 15.698], [5.137, -6.313, 15.528], [8.014, -4.814, 15.558], [1.595, -11.213, 15.615], [4.15, -10.028, 15.73], [6.602, -8.606, 15.809], [-0.119, -2.855, 15.734], [5.678, -12.245, 15.775], [-1.184, -6.534, 15.846], [0.403, -1.026, 17.647], [-0.642, -4.664, 17.666], [1.876, -3.403, 17.598], [-1.72, -8.413, 17.687], [0.841, -7.04, 17.67], [3.321, -5.705, 17.567], [5.749, -4.34, 17.509], [-0.322, -10.767, 17.625], [2.197, -9.429, 17.663], [4.705, -8.031, 17.636], [7.188, -6.616, 17.559], [3.58, -11.778, 17.655], [6.119, -10.402, 17.694], [-2.276, -10.234, 19.556], [1.304, -5.201, 19.556], [3.81, -3.859, 19.556], [0.23, -8.892, 19.556], [2.736, -7.55, 19.556], [5.242, -6.208, 19.556], [7.747, -4.865, 19.556], [1.662, -11.241, 19.556], [4.168, -9.899, 19.556], [6.673, -8.557, 19.556], [-0.128, -2.852, 19.556], [5.6, -12.248, 19.556], [-1.202, -6.543, 19.556], [0.409, -1.006, 21.519], [-0.665, -4.698, 21.519], [1.841, -3.355, 21.519], [-1.739, -8.389, 21.519], [0.767, -7.047, 21.519], [3.273, -5.704, 21.519], [5.778, -4.362, 21.519], [-0.307, -10.738, 21.519], [2.199, -9.396, 21.519], [4.705, -8.053, 21.519], [7.21, -6.711, 21.519], [3.631, -11.745, 21.519], [6.136, -10.402, 21.519]]}, "run_times": ["search of a film's placings with PET-MAD (192 atoms): 163 s on 16 vCPUs (AMD EPYC).", "r²SCAN+rVV10 relaxation of a slab, 5 runs (52 to 192 atoms): 86 to 645 s each on 16 vCPUs (AMD EPYC, Intel Xeon).", "r²SCAN+rVV10 levels of a slab (192 atoms): 150 s on 16 vCPUs (Intel Xeon)."]}